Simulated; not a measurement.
{"formula": "Mg2Sn2Bi", "space_group": "P2_1/m", "property": "orbital make-up of the electronic states", "method": {"name": "r²SCAN+rVV10, with Löwdin's projections of the states", "program": "our DFT code", "known_error": "In our tests on 61 crystals, our DFT code and VASP agreed within 0.05 eV on a centre and 1 point on a share nine times in ten, but another choice of orbitals often changes a share by 10 to 60% of itself, and typically moves a centre by 0.1 eV, or by 0.3 for an early metal's d and 0.7 for a metal's p."}, "notes": ["Our DFT code projects the states on free atoms' orbitals, made orthogonal by Löwdin's method, and our own script averages over energy, so counts and shares are approximate.", "A shell's centre is the mean energy of the middle 80% of its filled states, over all its element's atoms, and its marks are the means around their 10% and 90% points. Its count includes its share of the bonds, so a formally empty shell has one too.", "Energies are from the Fermi level, and states are counted down to −17 eV. A shell may have gaps between its marks, so its centre is a mean and needn't be a level. Weight in a distant band can pull a mark far out, and the centre too.", "Densities of states are of both spins, and are converged to about 5%, except beside narrow peaks and in dips. Those at the Fermi level are averaged over about 0.1 eV, so beside a steep edge they take in its tail.", "The rest of the states lies in shells that aren't named, such as most elements' outer s, or in no orbital, as between the atoms. Most metals' empty p shells aren't projected on, so their neighbours' counts and shares take in part of that weight.", "These states are calculated without spin–orbit coupling, which would split Bi 6p and Sn 5p."], "values": {"filled_shells": {"Sn 5s": {"electrons_per_atom": 1.8, "centre_eV": -7.03, "lower_mark_eV": -9.5, "upper_mark_eV": -2.1}, "Sn 5p": {"electrons_per_atom": 3.1, "centre_eV": -2.88, "lower_mark_eV": -6.8, "upper_mark_eV": -0.7}, "Bi 6s": {"electrons_per_atom": 1.9, "centre_eV": -11.07, "lower_mark_eV": -12.2, "upper_mark_eV": -5.7}, "Bi 6p": {"electrons_per_atom": 3.6, "centre_eV": -2.83, "lower_mark_eV": -6.0, "upper_mark_eV": -0.7}}, "states_at_the_fermi_level_per_eV_per_atom": 0.39, "mean_states_per_eV_per_atom_in_ranges_from_the_fermi_level": {"−1.5 to 0 eV": 0.4, "−0.3 to 0 eV": 0.38, "0 to 0.3 eV": 0.39, "0 to 1.5 eV": 0.43}, "shares_at_the_fermi_level_percent": {"Sn 5p": 45, "Bi 6p": 26, "Sn 5s": 8, "Bi 6s": 2, "the rest": 19}, "states_at_the_fermi_level_per_eV_per_atom_of_its_element": {"Sn 5s": 0.076, "Sn 5p": 0.44, "Bi 6s": 0.032, "Bi 6p": 0.51}}, "structure": {"cell": {"a": 6.506, "b": 4.549, "c": 8.893, "beta": 95.3}, "sites": [["Mg", "2e", 0.0313, 0.25, 0.2554], ["Mg", "2e", 0.6591, 0.25, 0.5856], ["Sn", "2e", 0.1806, 0.25, 0.5934], ["Sn", "2e", 0.5321, 0.25, 0.2217], ["Bi", "2e", 0.7986, 0.25, 0.9342]], "relaxed_in": "r²SCAN+rVV10", "starting_structure": "a calculated one from the Alexandria database"}, "ground_state": {"method": "r²SCAN+rVV10", "program": "our DFT code", "energy_above_hull_meV_per_atom": 143, "magnetic_order": "none"}, "notes_on_the_results": {"notes": ["Within 1.5 eV of the Fermi level the density of states, per eV and atom and averaged over about 0.1 eV, is highest (0.51) at +0.85 eV. Within 1.5 eV of the Fermi level it is lowest (0.36) at −0.35 eV."]}, "run_times": {"this_property": ["Our DFT code, r²SCAN+rVV10 single point with density of states (10 atoms, 192 k-points, 1,200-point k-mesh for the density of states): 53 s on 16 vCPUs (AMD EPYC)."]}}